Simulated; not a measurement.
{"formula": "Sr2Tc2Si2C", "space_group": "C2/m", "property": "electric field gradients and quadrupole couplings", "method": {"name": "r²SCAN", "program": "dft", "known_error": "In our tests on 74 crystals, 83 quadrupole couplings of various elements lay typically 10% from the measured ones, and within 25% four times in five, though small ones can be far off."}, "notes": ["The gradients are for atoms at rest. Vzz is the tensor's principal value of largest size. A coupling is the size of eQVzz/h, for the isotope's tabulated quadrupole moment Q (Stone, IAEA, INDC(NDS)-0833, 2021)."], "caution": "Some of these results are doubtful; see the notes after them.", "structure": {"cell": {"a": 11.406, "b": 4.201, "c": 7.514, "beta": 127.53}, "sites": [["Sr", "4i", 0.4366, 0, 0.6914], ["Tc", "4i", 0.1944, 0, 0.0813], ["Si", "4i", 0.1864, 0, 0.7543], ["C", "2a", 0, 0, 0]], "relaxed_in": "r²SCAN", "starting_structure": "a calculated one from the Alexandria database"}, "values": {"sites": {"Sr": {"Vzz_1e21_V_per_m2": -1.52, "asymmetry": 0.58, "Vzz_axis": "at 62° to its shortest bond (to C)", "isotope": "87Sr", "quadrupole_coupling_size_MHz": 11.2, "highest_NQR_line_MHz": 1.82}, "Tc": {"Vzz_1e21_V_per_m2": 5.18, "asymmetry": 0.92, "isotope": "99Tc", "quadrupole_coupling_size_MHz": 16.2, "highest_NQR_line_MHz": 2.5}, "Si": {"Vzz_1e21_V_per_m2": 4.62, "asymmetry": 0.59}, "C": {"Vzz_1e21_V_per_m2": -3.38, "asymmetry": 0.37}}}, "ground_state": {"method": "r²SCAN", "program": "dft", "energy_above_hull_meV_per_atom": 0, "magnetic_order": "none"}, "notes_on_the_results": {"notes": ["At Tc, Si and C, a coarser mesh of k-points may change the gradient by up to a quarter, or by 0.04 × 10²¹ V/m² where it is small.", "Where the asymmetry is near 1, Vzz's sign and axis say little."]}, "run_times": {"this_property": ["r²SCAN single point with electric field gradients, 2 runs (7 atoms): 14 s (1,350 k-points) and 28 s (2,880 k-points) on 16 vCPUs (Intel Xeon)."]}}